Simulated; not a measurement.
{"formula": "PbSe", "space_group": "Pm-3m", "property": "phonon-limited electrical resistivity", "method": {"name": "An attempt at harmonic phonons and their coupling to the electrons by linear response in r²SCAN, without spin–orbit coupling", "program": "dft", "known_error": "In our tests, several metals that have been made had an imaginary phonon in PBEsol, and of the 48 that didn't, three had one in r²SCAN."}, "notes": ["The second relaxation and the linear response have no dispersion forces."], "values": {"resistivity_300K_microohm_cm": null}, "structure": {"cell": {"a": 3.739}, "sites": [["Pb", "1a", 0, 0, 0], ["Se", "1b", 0.5, 0.5, 0.5]], "relaxed_in": "r²SCAN+rVV10", "starting_structure": "a calculated one from the Materials Project"}, "ground_state": {"method": "r²SCAN+rVV10", "program": "dft", "energy_above_hull_meV_per_atom": 238, "magnetic_order": "none"}, "notes_on_the_results": {"notes": ["No value is given. In r²SCAN it has an imaginary harmonic phonon, of 10.2i meV at q = (0.33, 0.33, 0) in the reciprocal axes of the cell that is given. The crystal may distort, or be held by its atoms' own motion, or the functional may be wrong. In that phonon, Se has 98% of the atoms' mean square displacement. Of the mean square motion between Se and its nearest neighbours (Pb), 33% is along the bonds and the rest across them. For the linear response, the crystal was first relaxed again in r²SCAN, where its volume is 2.1% larger. Spin–orbit coupling is left out, which may matter with Pb.", "The remaining notes are on the crystal's structure and ground state.", "The crystal lies 238 meV per atom above another structure of this formula, a measured one (COD 9011360) in space group Fm-3m.", "Spin–orbit coupling takes the ground state's density of states at the Fermi level from 0.31 to 0.41 per eV per atom."]}, "run_times": {"this_property": ["r²SCAN single point (2 atoms, 256 k-points): 4 s on 4 vCPUs (AMD EPYC).", "r²SCAN relaxation, 2 runs (2 atoms): 8 s (13×13×13 k-mesh, 4 steps) and 9 s (4,000 k-points, 2 steps) on 4 vCPUs (AMD EPYC).", "r²SCAN DFPT electron–phonon coupling with its ground state, Boltzmann resistivity and Eliashberg equations, stopped early after an imaginary phonon (2 atoms, 1,458 k-points, 54-point q-mesh): 47 s on 16 vCPUs (AMD EPYC).", "Together these used 14 vCPU-minutes."]}}